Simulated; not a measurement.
{"formula": "CsCuZrS3", "space_group": "Cmcm", "property": "relaxed structure and ground state", "method": {"name": "r²SCAN", "program": "dft", "in_general": "The crystal is relaxed with density functional theory in a plane-wave PAW code, using r²SCAN, a meta-GGA functional, with spin. DFT starts from a learned potential's guess (PET-MAD or PET-OMat) where that lies near the starting structure, and from the starting structure too where the guess goes far. A few collinear magnetic orders are tried wherever a moment survives, and the relaxation keeps the starting symmetry unless such an order lowers it. All this is at 0 K, for perfectly ordered crystals, without zero-point energy, spin–orbit coupling, a Hubbard U or long-range dispersion forces."}, "values": {"volume_Å3_per_atom": 24.13, "density_g_per_cm3": 4.4, "formation_energy_eV_per_atom": -1.503, "cohesive_energy_eV_per_atom": 4.69, "band_gap_eV": 0.87, "least_direct_gap_eV": 0.87, "magnetic_order": "none"}, "structure": {"cell": {"a": 3.786, "b": 15.514, "c": 9.86}, "sites": [["Cs", "4c", 0, 0.258, 0.25], ["Cu", "4c", 0, 0.5338, 0.25], ["Zr", "4a", 0, 0, 0], ["S", "4c", 0, 0.9459, 0.25], ["S", "8f", 0, 0.3901, 0.5521]], "relaxed_in": "r²SCAN", "starting_structure": "a calculated one from the Alexandria database", "before_relaxation": {"space_group": "Cmcm", "cell": {"a": 3.808, "b": 15.649, "c": 9.885}, "sites": [["Cs", "4c", 0, 0.2571, 0.25], ["Cu", "4c", 0, 0.532, 0.25], ["Zr", "4a", 0, 0, 0], ["S", "4c", 0, 0.9441, 0.25], ["S", "8f", 0, 0.3905, 0.5526]]}}, "notes_on_the_results": {"notes": ["Relaxed CsCuZrS₃: space group Cmcm, 12 atoms in the primitive cell, 24.13 Å³ per atom, 4.40 g/cm³", "Neighbours: Cs has 8 S (2 at 3.48, 4 at 3.56 and 2 at 3.62 Å). Cu has 4 S (2 at 2.28 and 2 at 2.33 Å) and 4 Zr at 3.15 Å [CuS₄ tetrahedron, angles 108 to 118°]. Zr has 6 S at 2.60 Å and 4 Cu at 3.15 Å [ZrS₆ octahedron, angles 86 to 94°]. S1 has 2 Cu at 2.33 Å (108° apart), 2 Zr at 2.60 Å and 2 Cs at 3.48 Å. S2 has 1 Cu at 2.28 Å, 2 Zr at 2.60 Å and 3 Cs (2 at 3.56 and 1 at 3.62 Å). The shortest Cs–Cs distance is 3.79 Å, Cu–Cu 3.79 Å, Zr–Zr 3.79 Å and Cs–Cu 3.96 Å.", "Formation energy: −1.503 eV per atom, from bcc Cs (space group Im-3m), fcc Cu (space group Fm-3m), ω-Zr (space group P6/mmm, lower in r²SCAN than its usual form) and orthorhombic S₈ (space group Fddd).", "Magnetism: no moments survive from a start with parallel spins.", "Band gap (r²SCAN): 0.87 eV, direct, at Γ."]}, "run_times": {"this_calculation": ["The learned potential PET-MAD, first guess at the structure, which DFT may not use (12 atoms): 10 s on 4 vCPUs (Intel Xeon).", "r²SCAN single point, 3 runs (12 atoms): from 13 s (48 k-points, spin-polarised) to 21 s (160 k-points) on 4 vCPUs, summing to 53 s.", "r²SCAN relaxation (12 atoms, 81 k-points, 4 steps): 9 s on 16 vCPUs (AMD EPYC).", "r²SCAN single point with band energies (12 atoms, 80 k-points, bands at 99 k-points): 19 s on 16 vCPUs (AMD EPYC).", "r²SCAN single point with band energies (12 atoms, 80 k-points, bands at 8 k-points): 8 s on 4 vCPUs (AMD EPYC).", "Together these used 12 vCPU-minutes."]}}